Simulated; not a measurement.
{"formula": "SrAl2", "space_group": "Imma", "property": "Seebeck coefficient against doping and temperature", "of": {"carriers": "electrons"}, "method": {"name": "Boltzmann equation at a constant relaxation time, on HSE06's bands with spin–orbit coupling, as our own script fitted them to its levels and r²SCAN's", "program": "Our DFT code and BoltzTraP2 26.3.1", "known_error": "In our tests on five undoped semimetals at 300 K, it had the wrong sign in two, and missed the measured coefficients by 8 to 79 μV/K, while it gave another, Fe₂VAl, a false gap of about 1 eV. In later tests with our DFT code on ScAs and WSi₂, whose bands overlap by over 1 eV, it had the right signs, and missed their small coefficients by up to 7 μV/K. Our only test on a doped crystal whose bands overlap by over 0.1 eV in r²SCAN was Cu₃SbSe₄, which is really a semiconductor, and there it missed measured coefficients by up to 370 μV/K."}, "notes": ["Each mass is that of one parabolic band with as many electrons and the same conductivity or Seebeck coefficient. Those are of the electrons alone, and count the undoped crystal's own among them.", "The values without an axis are for grains of all orientations side by side.", "While one sign of carrier conducts, the coefficient depends on how the relaxation time changes with energy, and not on its length. The second set of values has scattering in proportion to the density of states, which in doped crystals missed measurements by more, nearly always falling short, and sometimes had the wrong sign. Among undoped semimetals it had the measured sign in CoSi, NbP, NbAs, TaAs and ScAs, but on r²SCAN's bands not in Fe₂VAl.", "Doping only moves the Fermi level in the static crystal's bands, which is crude at 10²¹ per cm³. Phonon drag and polarons are left out, and whether the crystal can be so doped or so heated isn't calculated."], "caution": "Some of these results are doubtful; see the notes after them.", "structure": {"cell": {"a": 4.805, "b": 7.934, "c": 7.906}, "sites": [["Sr", "4e", 0, 0.25, 0.0509], ["Al", "8h", 0, 0.0691, 0.6609]], "relaxed_in": "r²SCAN", "starting_structure": "a calculated one from the Materials Project"}, "values": {"seebeck_coefficient_microvolt_per_K": null}, "ground_state": {"method": "r²SCAN", "program": "our DFT code", "energy_above_hull_meV_per_atom": 0, "magnetic_order": "none"}, "notes_on_the_results": {"notes": ["The interpolation puts a band edge 66 meV beyond every calculated level, which is more than our check allows. So the figures are only a guide, and aren't counted as this crystal's values.", "The bands are r²SCAN's, corrected by a fit to HSE06's own levels at 80 k-points. Near the edges the fit misses a point that is left out of it by about 9 meV, on average.", "The bands have an overlap of 0.95 eV, against an overlap of 0.87 eV in r²SCAN with spin–orbit coupling. A narrow gap or an overlap can change much with the method, and these results with it.", "Within 0.3 eV of their bottom, the conduction bands have minima at a point near k = (0, 0.48, 0.31) (4 valleys). Here k is in the reciprocal axes of the conventional cell. Valleys with a barrier of under 15 meV between them count as one.", "BoltzTraP2 interpolated the bands from 825 k-points that symmetry leaves distinct, and misses further points in and around the overlap by about 6 meV.", "If the real crystal has a gap, even HSE06 may leave it too narrow or closed, since the structure was relaxed without one, which can move the bonds that set it.", "The undoped crystal's own electrons and holes change the coefficient by 10 μV/K or more up to 10²¹ per cm³ at 300 K, up to 10²¹ at 600 K and up to 10²¹ at 900 K, and the second set's often at heavier doping and lower temperature too. Those values, of which some even have their sign reversed, hang on the overlap, and on giving electrons and holes the same relaxation time.", "The undoped values hang on the overlap, and the coefficient above all on the assumption that electrons and holes have the same relaxation time. At 300, 600 and 900 K the two sets disagree even in its sign, so the bands alone don't settle it.", "The highest power factor is sought among the dopings of 10¹⁷ to 10²¹ per cm³ that give the coefficient the carriers' own sign, and leave the Fermi level within 0.5 eV of the overlap. At 300, 600 and 900 K it is still rising at one of those limits. At 300, 600 and 900 K its coefficient is under 100 μV/K in size, so the carriers' own conduction of heat would leave a poor thermoelectric.", "The remaining notes are on the crystal's structure and ground state.", "Only estimates put some other structures of this formula higher, so one may still be lower. They rest partly on a stored DFT result in VASP's r²SCAN, shifted by a fit to the scale of our DFT code's r²SCAN, and partly on a structure that a learned potential relaxed, and DFT didn't."]}, "run_times": {"this_property": ["Our DFT code, r²SCAN+SOC single point with band energies, 8 runs (6 atoms, 360 k-points): from 8 s (bands at 12 k-points) to 28 s (bands at 286 k-points) on 16 vCPUs (AMD EPYC), summing to 2.0 min.", "Gaussian-process model of a hybrid's correction to the bands, 4 runs: 1 to 2 s each on 4 vCPUs (Intel Xeon), summing to 5 s.", "Our DFT code, HSE06+SOC single point with band energies, 3 runs (6 atoms, 45 k-points, light settings): from 3.0 min (bands at 20 k-points) to 5.1 min (bands at 28 k-points) on 16 vCPUs (AMD EPYC), summing to 12 min.", "BoltzTraP2, band interpolation and Boltzmann transport (6 atoms, 8 bands, 825 irreducible k-points): 26 s on 4 vCPUs (Intel Xeon).", "BoltzTraP2, band interpolation and search for valleys (6 atoms, 8 bands, 825 irreducible k-points): 22 s on 4 vCPUs (Intel Xeon).", "Together these used 3.7 vCPU-hours."]}}